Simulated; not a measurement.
{"formula": "CaNi4B", "space_group": "P6/mmm", "property": "relaxed structure and formation energy", "method": {"name": "r²SCAN", "program": "dft", "known_error": "On alloys and other crystals with few anions or none in our tests, it missed measured formation enthalpies by 0.05 eV per atom and volumes by 1.5% on average. Its competing phases and elements may have used one too. Put on one zero, their energies agreed within 0.13 meV per atom in nine of ten, but about one magnetic run in fifty ended in another state."}, "notes": ["A learned potential took the relaxation's first steps, and DFT finished it. No distortion of lower symmetry was looked for, except any that an order of spins or orbitals brings, so the crystal may be unstable against one.", "The hull is built from a list of measured and predicted phases of these elements, in the same method. Most of those were relaxed by a learned potential and then loosely by DFT, which in a few left the potential's cell as it was.", "In our tests the cohesive energies of 22 transition metals missed by 0.4 eV per atom on average, and a compound carries its elements' errors in proportion.", "The states at the Fermi level are averaged over about 0.1 eV.", "A label such as Ca1 counts that element's sites, in the structure's order.", "The formation energy is relative to fcc Ca, ferromagnetic fcc Ni and α-rhombohedral B.", "Our list of phases has no other structure of this formula, so none was compared.", "This is the lowest state found from ten collinear starts."], "values": {"formation_energy_eV_per_atom": -0.279, "energy_above_hull_meV_per_atom": 0, "cohesive_energy_eV_per_atom": 4.76, "band_gap_eV": 0.0, "states_at_fermi_level_per_eV_per_atom": 0.52, "unenhanced_sommerfeld_coefficient_mJ_per_K2_per_mol_of_atoms": 1.22, "density_g_per_cm3": 6.48, "volume_Å3_per_atom": 12.2, "magnetic_order": "none", "dimensions_of_bonding": 3, "is_polar": false, "nearest_neighbours_Å": {"Ni–B": 2.0, "Ni–Ni": 2.46, "Ca–Ni": 2.86}, "neighbours": {"Ca1": "18 Ni (6 at 2.88 and 12 at 3.20 Å) and 2 Ca at 3.39 Å", "Ca2": "12 Ni at 2.86 Å, 6 B at 2.88 Å and 2 Ca at 3.39 Å", "Ni1": "9 Ni (6 at 2.46 and 3 at 2.88 Å) and 3 Ca at 2.88 Å", "Ni2": "2 B at 2.00 Å (92° apart), 7 Ni (2 at 2.46, 4 at 2.50 and 1 at 2.78 Å) and 4 Ca (2 at 2.86 and 2 at 3.20 Å)", "B": "6 Ni at 2.00 Å and 3 Ca at 2.88 Å"}, "lowest_mixture_of_other_formulas": [{"formula": "Ca5Ni15B4", "space_group": "P6_3/mmc", "share_of_atoms": 0.769, "formation_energy_eV_per_atom": -0.298, "structure_is_from": "the Materials Project"}, {"formula": "CaNi12B6", "space_group": "R-3m", "share_of_atoms": 0.122, "formation_energy_eV_per_atom": -0.36, "structure_is_from": "the Materials Project"}, {"formula": "Ni", "share_of_atoms": 0.109}], "energy_above_that_mixture_meV_per_atom": -6}, "measured": ["Measured at an unlisted temperature: a = 5.066 Å and c = 6.844 Å (Jung and Weltzer, Zeitschrift für Kristallographie 196, 169, 1991; COD 8103479). The relaxed volume is 3.8% smaller. In the measured cell, the relaxed fractional coordinates put every atom within 0.01 Å of its measured place.", "Measured: volume 12.68 Å³/atom (diffraction)."], "structure": {"cell": {"a": 4.995, "c": 6.776}, "sites": [["Ca", "1a", 0, 0, 0], ["Ca", "1b", 0, 0, 0.5], ["Ni", "2c", "1/3", "2/3", 0], ["Ni", "6i", 0.5, 0, 0.2946], ["B", "2d", "1/3", "2/3", 0.5]], "relaxed_in": "r²SCAN", "before_relaxation": {"source": "a measured one from the Crystallography Open Database", "space_group": "P6/mmm", "cell": {"a": 5.066, "c": 6.844}, "sites": [["Ca", "1a", 0, 0, 0], ["Ca", "1b", 0, 0, 0.5], ["Ni", "2c", "1/3", "2/3", 0], ["Ni", "6i", 0.5, 0, 0.2946], ["B", "2d", "1/3", "2/3", 0.5]]}}, "notes_on_the_results": {"notes": ["The relaxed crystal is itself among the listed phases, one from the Materials Project, and the Materials Project or the COD lists a sample in its space group."]}, "run_times": {"relaxation_and_ground_state": ["r²SCAN single point, 8 runs (12 atoms): from 7 s (294 k-points, light settings) to 23 s (294 k-points, spin-polarised, light settings) on 4 vCPUs (AMD EPYC), summing to 1.9 min.", "r²SCAN single point, 8 runs (24 atoms, spin-polarised): from 9 s (147 k-points, light settings) to 28 s (144 k-points, light settings) on 16 vCPUs (AMD EPYC), summing to 2.7 min.", "r²SCAN relaxation, 2 runs (12 atoms, 384 k-points, spin-polarised, 5 steps): 12 to 16 s each on 16 vCPUs (AMD EPYC).", "r²SCAN single point with band energies (12 atoms, 384 k-points, bands at 146 k-points): 8 s on 16 vCPUs (AMD EPYC).", "Together these used 60 vCPU-minutes."]}}